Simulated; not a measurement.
{"material": "Ti₃Pt on ZnSe(110)", "family": "metallic compounds on III–V and II–VI semiconductors", "design": {"semiconductor": "ZnSe", "face": "(110)", "contact": "Ti3Pt"}, "name": "Ti₃Pt on ZnSe(110)", "semiconductor": "ZnSe", "semiconductor_face": "(110)", "contact": "Ti3Pt", "contact_structure": "relaxed from COD 1523943", "contact_space_group": "Pm-3n", "spin": "none, so any magnetic order is left out", "terminating_element": null, "segregated_element": null, "method": "Periodic cells of alternating semiconductor and contact, each with two interfaces and its own orientation of the contact, which takes the strain. The learned potential PET-MAD chose each cell's endings and arrangement. Our DFT code then relaxed all but the semiconductor's middle in r²SCAN (PAW, 480 eV). A barrier joins r²SCAN's Fermi level to the bulk's HSE06 band edges through the electrostatic potential in that middle, with spin–orbit coupling in the valence edge. It and the interface energy are means of the cell's two interfaces. The interface energy is against the bulk semiconductor and the strained contact, whose strain energy is the learned potential's, at the chemical potentials given, which are in the middle of any range that is left free, and against the pure element for any added atoms. That with no reservoir has each cell at the potentials that favour it least, of those that the two crystals allow. A relaxation has settled once its forces are under 0.12 eV/Å and the next step promises under 0.03 eV, or once they are under 0.35 eV/Å and two steps have gained under 0.03 eV.", "check_against_measurements": {"summary": "This method failed its comparison with measurements on such contacts. Against 47 published barriers of cleanly laid contacts on III–V crystals, nearly all pure metals and two on an antimony-covered face, it was 0.30 eV off (root mean square), and 0.19 eV too low on average. The difference between two contacts on one crystal was 0.22 eV off, which is worse than the 0.17 eV of predicting none, though the difference between two semiconductors under one metal did beat that. These compounds, the ordered alloys and interface energies are unchecked. So these values are this method's, and aren't known to be a real contact's.", "properties": {}}, "notes": ["with one cell, the barrier is that of the arrangement found, and another search could give a different one", "every interface is clean and at 0 K; the search lets the outer 3 to 4 Å of each crystal mix, which for a reactive metal can take up most or all of the contact, as that may be only 11 Å thick", "the search is short and can miss the lowest arrangement, and the barriers have no image lowering or band bending", "the k-mesh is shifted to leave out the zone's centre, so states at a band's very edge aren't sampled; a negative barrier means that the Fermi level lies in the band, and its size is rough", "VASP supplied the band edges' small steps from the k-mesh to the true extrema, and the spin–orbit shift", "the comparison with measurements above has no II–VI crystal; in a separate one, electron barriers on ZnS, ZnTe and CdTe were nearly 0.4 eV too low"], "caution": "Some of these results are doubtful; see the notes after them.", "electron_barrier_eV": 0.54, "hole_barrier_eV": 1.75, "hse06_band_gap_eV": 2.29, "interface_energy_J_per_m2": 0.09, "interface_energy_with_no_reservoir_J_per_m2": 1.11, "values_are": "means over the cells", "cells_without_a_result": 0, "barrier_standard_error_eV": 0.14, "barrier_standard_error_is": "from the 0.14 eV by which such a contact's cells usually scatter", "chemical_potentials_against_the_elements_eV": {"Zn": -0.85, "Se": -0.85, "Ti": -0.47, "Pt": -1.4}, "cells": [{"contact_face": "(110)", "contact_strains_percent": [-2.3, -2.3], "area_angstrom2": 68.1, "formula": "Pt16Se42Ti52Zn34", "electron_barrier_eV": 0.54, "hole_barrier_eV": 1.75, "interface_energy_J_per_m2": 0.09, "rough_electron_barriers_at_the_semiconductors_upper_and_lower_faces_from_the_field_in_its_middle_eV": [0.47, 0.61], "k_mesh": [4, 4, 1], "largest_force_eV_per_angstrom": 0.078, "relaxation_settled": true, "thickest_mixed_layer_angstrom": 0.9, "contact_atoms": 68, "contact_atoms_over_3.6_angstrom_from_the_semiconductors": 45, "structure_from_the_learned_potential": {"lattice_angstrom": [[4.007, 5.667, 0.0], [-8.015, 5.667, 0.0], [-2.404, -0.818, 41.696]], "species": ["Ti", "Ti", "Ti", "Ti", "Pt", "Pt", "Pt", "Pt", "Ti", "Ti", "Ti", "Ti", "Se", "Ti", "Ti", "Ti", "Ti", "Se", "Se", "Se", "Se", "Se", "Se", "Zn", "Zn", "Zn", "Zn", "Zn", "Zn", "Se", "Se", "Se", "Se", "Se", "Se", "Zn", "Zn", "Zn", "Se", "Se", "Se", "Zn", "Zn", "Zn", "Se", "Se", "Se", "Zn", "Zn", "Zn", "Se", "Se", "Se", "Zn", "Zn", "Zn", "Se", "Se", "Se", "Zn", "Zn", "Zn", "Se", "Se", "Se", "Zn", "Zn", "Zn", "Se", "Se", "Se", "Zn", "Zn", "Zn", "Se", "Se", "Se", "Zn", "Zn", "Zn", "Zn", "Zn", "Zn", "Se", "Se", "Se", "Se", "Se", "Se", "Ti", "Zn", "Se", "Se", "Ti", "Ti", "Ti", "Ti", "Ti", "Ti", "Ti", "Pt", "Pt", "Pt", "Pt", "Ti", "Ti", "Ti", "Ti", "Ti", "Ti", "Ti", "Ti", "Ti", "Ti", "Ti", "Ti", "Pt", "Pt", "Pt", "Pt", "Ti", "Ti", "Ti", "Ti", "Ti", "Ti", "Ti", "Ti", "Ti", "Ti", "Ti", "Ti", "Pt", "Pt", "Pt", "Pt", "Ti", "Ti", "Ti", "Ti", "Ti", "Ti", "Ti", "Ti"], "cartesian_positions_angstrom": [[-3.212, 10.534, -15.994], [0.824, 7.743, -15.941], [-0.178, 2.042, -15.9], [-4.236, 4.835, -15.848], [-1.687, 4.206, -15.142], [-5.598, 7.008, -15.12], [2.324, 5.589, -15.072], [-1.682, 8.444, -15.018], [0.877, 3.504, -14.081], [-4.197, 8.915, -14.089], [-0.244, 6.342, -13.967], [-3.097, 6.089, -13.921], [-0.21, 1.423, -13.271], [-6.262, 5.375, -13.281], [-2.508, 2.679, -13.133], [-1.723, 8.221, -12.385], [2.128, 5.396, -12.416], [-4.067, 4.531, -12.06], [-0.265, 4.632, -12.047], [-3.821, 9.643, -11.702], [1.991, 7.144, -10.267], [-6.02, 7.191, -10.146], [-1.986, 7.132, -10.007], [-4.071, 5.808, -9.865], [0.017, 5.767, -9.83], [-7.951, 5.836, -9.798], [-6.009, 8.434, -8.053], [-2.0, 2.818, -8.028], [-2.011, 8.537, -7.985], [-3.992, 4.24, -8.022], [0.012, 4.214, -8.002], [-4.041, 9.913, -7.985], [-2.004, 7.084, -6.011], [-6.011, 7.084, -6.011], [-2.004, 1.417, -6.011], [-4.007, 5.667, -6.011], [-8.014, 5.667, -6.011], [0.0, 5.667, -6.011], [-4.007, 4.25, -4.007], [-4.007, 9.918, -4.007], [0.0, 4.25, -4.007], [-2.004, 8.501, -4.007], [-6.011, 8.501, -4.007], [-2.004, 2.834, -4.007], [-2.004, 7.084, -2.004], [-6.011, 7.084, -2.004], [-2.004, 1.417, -2.004], [-4.007, 5.667, -2.004], [-8.014, 5.667, -2.004], [0.0, 5.667, -2.004], [-4.007, 4.25, 0.0], [-4.007, 9.918, 0.0], [0.0, 4.25, 0.0], [-2.004, 8.501, 0.0], [-6.011, 8.501, 0.0], [-2.004, 2.834, 0.0], [-2.004, 7.084, 2.004], [-6.011, 7.084, 2.004], [-2.004, 1.417, 2.004], [-4.007, 5.667, 2.004], [-8.014, 5.667, 2.004], [0.0, 5.667, 2.004], [-4.007, 4.25, 4.007], [-4.007, 9.918, 4.007], [0.0, 4.25, 4.007], [-2.004, 8.501, 4.007], [-6.011, 8.501, 4.007], [-2.004, 2.834, 4.007], [-2.004, 7.084, 6.011], [-6.011, 7.084, 6.011], [-2.004, 1.417, 6.011], [-4.007, 5.667, 6.011], [-8.014, 5.667, 6.011], [0.0, 5.667, 6.011], [-4.034, 4.209, 8.003], [-3.998, 9.836, 7.988], [0.017, 4.302, 8.063], [-6.061, 8.512, 8.008], [-1.98, 8.392, 8.069], [-1.97, 2.858, 8.022], [-3.998, 5.958, 9.613], [0.079, 5.87, 9.942], [-4.078, 11.63, 9.518], [-2.006, 7.101, 10.108], [-6.087, 7.131, 10.095], [-1.928, 1.596, 10.122], [-4.201, 8.569, 12.579], [0.727, 4.885, 12.394], [-4.062, 3.044, 12.517], [1.422, 2.463, 12.665], [-1.459, 2.073, 13.118], [-6.431, 5.592, 13.281], [-2.308, 5.936, 13.403], [-2.152, 8.598, 14.005], [2.838, 4.813, 13.977], [0.117, 6.772, 14.098], [-3.436, 4.062, 14.734], [-0.49, 4.108, 14.629], [-4.556, 6.936, 14.631], [0.38, 1.404, 14.974], [-2.056, 1.952, 15.774], [1.939, 3.354, 15.834], [-6.054, 4.844, 15.814], [-2.033, 6.271, 15.869], [-0.586, 8.356, 16.639], [0.509, 5.485, 16.627], [-3.594, 8.394, 16.628], [3.494, 5.543, 16.775], [-6.039, 6.976, 17.612], [-2.071, 4.069, 17.481], [-4.088, 5.498, 17.479], [-0.05, 2.717, 17.629], [2.462, 4.105, 18.516], [-1.567, 6.93, 18.467], [-2.556, 9.76, 18.486], [1.435, 6.923, 18.487], [-0.049, 0.568, 19.426], [-4.06, 3.39, 19.379], [-4.052, 7.639, 19.391], [-0.063, 4.816, 19.39], [1.443, 2.673, 20.315], [-2.578, 5.492, 20.256], [-5.551, 5.529, 20.296], [-1.554, 2.7, 20.292], [-4.057, 9.77, 21.213], [-0.061, 6.939, 21.199], [-2.053, 8.348, 21.205], [1.949, 5.521, 21.211], [0.46, 1.286, 22.155], [-3.543, 4.119, 22.14], [-4.562, 6.918, 22.15], [-0.569, 4.096, 22.143], [1.947, 3.388, 23.032], [-2.061, 6.225, 23.024], [-6.06, 4.81, 23.052], [-2.055, 1.988, 23.044], [3.442, 5.515, 23.914], [-0.567, 8.345, 23.921], [-3.544, 8.38, 23.918], [0.461, 5.559, 23.906], [-6.046, 6.894, 24.896], [-2.038, 4.124, 24.916], [-4.053, 5.529, 24.898], [-0.06, 2.702, 24.886]]}, "structure_relaxed_in_r2scan": {"lattice_angstrom": [[4.007, 5.667, 0.0], [-8.015, 5.667, 0.0], [-2.413, -0.872, 41.695]], "species": ["Ti", "Ti", "Ti", "Ti", "Pt", "Pt", "Pt", "Pt", "Ti", "Ti", "Ti", "Ti", "Se", "Ti", "Ti", "Ti", "Ti", "Se", "Se", "Se", "Se", "Se", "Se", "Zn", "Zn", "Zn", "Zn", "Zn", "Zn", "Se", "Se", "Se", "Se", "Se", "Se", "Zn", "Zn", "Zn", "Se", "Se", "Se", "Zn", "Zn", "Zn", "Se", "Se", "Se", "Zn", "Zn", "Zn", "Se", "Se", "Se", "Zn", "Zn", "Zn", "Se", "Se", "Se", "Zn", "Zn", "Zn", "Se", "Se", "Se", "Zn", "Zn", "Zn", "Se", "Se", "Se", "Zn", "Zn", "Zn", "Se", "Se", "Se", "Zn", "Zn", "Zn", "Zn", "Zn", "Zn", "Se", "Se", "Se", "Se", "Se", "Se", "Ti", "Zn", "Se", "Se", "Ti", "Ti", "Ti", "Ti", "Ti", "Ti", "Ti", "Pt", "Pt", "Pt", "Pt", "Ti", "Ti", "Ti", "Ti", "Ti", "Ti", "Ti", "Ti", "Ti", "Ti", "Ti", "Ti", "Pt", "Pt", "Pt", "Pt", "Ti", "Ti", "Ti", "Ti", "Ti", "Ti", "Ti", "Ti", "Ti", "Ti", "Ti", "Ti", "Pt", "Pt", "Pt", "Pt", "Ti", "Ti", "Ti", "Ti", "Ti", "Ti", "Ti", "Ti"], "cartesian_positions_angstrom": [[-3.197, 10.583, -15.973], [0.768, 7.765, -16.02], [-0.197, 2.099, -15.906], [-4.207, 4.923, -15.916], [-1.698, 4.254, -15.195], [-5.603, 7.044, -15.13], [2.322, 5.645, -15.066], [-1.633, 8.51, -15.033], [0.928, 3.505, -14.074], [-4.201, 8.911, -14.094], [-0.284, 6.243, -14.04], [-3.094, 6.205, -13.953], [-0.308, 1.489, -13.252], [-6.378, 5.466, -13.286], [-2.553, 2.729, -13.302], [-1.757, 8.188, -12.47], [2.087, 5.434, -12.376], [-4.113, 4.573, -12.155], [-0.242, 4.609, -12.007], [-3.857, 9.647, -11.697], [2.022, 7.123, -10.149], [-6.024, 7.162, -10.147], [-1.974, 7.124, -10.03], [-4.05, 5.785, -9.931], [0.033, 5.763, -9.818], [-7.943, 5.796, -9.778], [-6.012, 8.42, -8.08], [-2.004, 2.816, -8.031], [-1.999, 8.52, -8.02], [-3.991, 4.247, -8.025], [0.011, 4.204, -7.977], [-4.028, 9.885, -7.955], [-2.004, 7.084, -6.011], [-6.011, 7.084, -6.011], [-2.004, 1.417, -6.011], [-4.007, 5.667, -6.011], [-8.014, 5.667, -6.011], [0.0, 5.667, -6.011], [-4.007, 4.25, -4.007], [-4.007, 9.918, -4.007], [0.0, 4.25, -4.007], [-2.004, 8.501, -4.007], [-6.011, 8.501, -4.007], [-2.004, 2.834, -4.007], [-2.004, 7.084, -2.004], [-6.011, 7.084, -2.004], [-2.004, 1.417, -2.004], [-4.007, 5.667, -2.004], [-8.014, 5.667, -2.004], [0.0, 5.667, -2.004], [-4.007, 4.25, 0.0], [-4.007, 9.918, 0.0], [0.0, 4.25, 0.0], [-2.004, 8.501, 0.0], [-6.011, 8.501, 0.0], [-2.004, 2.834, 0.0], [-2.004, 7.084, 2.004], [-6.011, 7.084, 2.004], [-2.004, 1.417, 2.004], [-4.007, 5.667, 2.004], [-8.014, 5.667, 2.004], [0.0, 5.667, 2.004], [-4.007, 4.25, 4.007], [-4.007, 9.918, 4.007], [0.0, 4.25, 4.007], [-2.004, 8.501, 4.007], [-6.011, 8.501, 4.007], [-2.004, 2.834, 4.007], [-2.004, 7.084, 6.011], [-6.011, 7.084, 6.011], [-2.004, 1.417, 6.011], [-4.007, 5.667, 6.011], [-8.014, 5.667, 6.011], [0.0, 5.667, 6.011], [-4.03, 4.212, 7.991], [-3.998, 9.828, 7.962], [0.025, 4.306, 8.053], [-6.062, 8.494, 8.045], [-1.975, 8.394, 8.082], [-1.964, 2.861, 8.032], [-4.017, 5.971, 9.612], [0.09, 5.888, 9.946], [-4.055, 11.625, 9.494], [-2.006, 7.095, 10.099], [-6.086, 7.138, 10.112], [-1.911, 1.594, 10.1], [-4.191, 8.558, 12.637], [0.78, 4.967, 12.393], [-4.107, 3.028, 12.487], [1.414, 2.578, 12.844], [-1.477, 2.116, 13.149], [-6.509, 5.615, 13.289], [-2.332, 5.848, 13.385], [-2.119, 8.607, 14.003], [2.814, 4.862, 14.05], [0.122, 6.799, 14.141], [-3.435, 4.045, 14.756], [-0.503, 4.129, 14.624], [-4.563, 6.856, 14.646], [0.405, 1.415, 15.049], [-2.06, 1.938, 15.803], [1.948, 3.326, 15.838], [-6.074, 4.826, 15.803], [-2.042, 6.263, 15.856], [-0.592, 8.346, 16.637], [0.493, 5.472, 16.63], [-3.598, 8.375, 16.619], [3.464, 5.557, 16.844], [-6.022, 6.953, 17.611], [-2.085, 4.075, 17.49], [-4.082, 5.495, 17.487], [-0.054, 2.717, 17.646], [2.467, 4.108, 18.512], [-1.562, 6.941, 18.451], [-2.555, 9.734, 18.46], [1.403, 6.923, 18.48], [-0.047, 0.57, 19.434], [-4.068, 3.393, 19.367], [-4.056, 7.634, 19.386], [-0.068, 4.806, 19.388], [1.439, 2.687, 20.306], [-2.567, 5.497, 20.268], [-5.556, 5.532, 20.277], [-1.556, 2.688, 20.291], [-4.056, 9.768, 21.208], [-0.068, 6.935, 21.199], [-2.052, 8.344, 21.195], [1.952, 5.524, 21.216], [0.451, 1.283, 22.147], [-3.552, 4.12, 22.116], [-4.567, 6.918, 22.122], [-0.575, 4.088, 22.137], [1.946, 3.384, 23.021], [-2.066, 6.217, 23.011], [-6.063, 4.814, 23.019], [-2.057, 1.98, 23.034], [3.429, 5.506, 23.922], [-0.555, 8.346, 23.896], [-3.545, 8.385, 23.894], [0.462, 5.541, 23.902], [-6.036, 6.906, 24.853], [-2.031, 4.095, 24.889], [-4.071, 5.539, 24.844], [-0.051, 2.69, 24.878]]}}], "notes_on_the_results": {"notes": ["in cell 1 the two interfaces together are rich in the semiconductor's anions, as the search could choose among a face's endings and add atoms; a real contact with fewer to draw on could have another barrier", "the search could add or remove atoms at the chemical potentials given, as if from a reservoir, and the interface energy includes what that gained; had the two crystals been their only source, with pure elements left over, the same cells would give 1.11 J/m², or less if those elements reacted in turn", "the calculated gap is 0.2 to 0.4 eV narrower than the measured one"]}, "run_times": ["structure search with the learned potential PET-MAD (144 atoms): 489 s on 16 vCPUs (Intel Xeon).", "r²SCAN relaxation in our DFT code (144 atoms): 574 s on 16 vCPUs (Intel Xeon).", "r²SCAN single point in our DFT code (144 atoms): 274 s on 60 vCPUs (AMD EPYC)."]}